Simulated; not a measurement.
{"formula": "C19H13N", "space_group": "C2/c", "property": "band gap", "method": {"name": "HSE06, without phonons or spin–orbit coupling, but for the values that name the coupling", "program": "dft", "known_error": ""}, "notes": ["HSE06's band edges were sought on its k-mesh, at points where the ground state's bands lie at or near their edges, and where its own levels pointed to a narrower gap. So a place that symmetry doesn't fix is usually taken from those bands, and is only rough.", "Coordinates of k are in the reciprocal axes of the conventional cell."], "structure": {"cell": {"a": 5.991, "b": 20.713, "c": 9.946, "beta": 102.31}, "sites": [["C", "4e", 0, 0.0032, 0.25], ["C", "4e", 0, 0.7952, 0.25], ["C", "4e", 0, 0.9315, 0.25], ["C", "8f", 0.0697, 0.3273, 0.4711], ["C", "8f", 0.0715, 0.3957, 0.4704], ["C", "8f", 0.1114, 0.4296, 0.1009], ["C", "8f", 0.1156, 0.2946, 0.1012], ["C", "8f", 0.1372, 0.1055, 0.1865], ["C", "8f", 0.143, 0.0385, 0.1835], ["C", "8f", 0.1901, 0.1719, 0.8237], ["C", "8f", 0.1914, 0.1023, 0.8234], ["H", "4e", 0, 0.7427, 0.25], ["H", "8f", 0.1074, 0.4819, 0.1016], ["H", "8f", 0.1168, 0.2423, 0.1043], ["H", "8f", 0.2166, 0.3017, 0.5294], ["H", "8f", 0.2216, 0.4209, 0.526], ["H", "8f", 0.2483, 0.1332, 0.1346], ["H", "8f", 0.2576, 0.0139, 0.1297], ["N", "4e", 0, 0.1394, 0.25]], "relaxed_in": "r²SCAN+rVV10", "starting_structure": "a measured one from the Crystallography Open Database"}, "values": {"band_gap_eV": 2.59, "gap_type": "direct", "valence_top_at": "near k = (0.48, 0, −0.32)", "conduction_bottom_at": "near k = (0.48, 0, −0.32)", "least_direct_gap_eV": 2.59, "band_gap_with_spin_orbit_eV": 2.59}, "ground_state": {"method": "r²SCAN+rVV10", "program": "dft", "energy_above_hull_meV_per_atom": 174, "band_gap_eV": 2.01, "magnetic_order": "none"}, "notes_on_the_results": {"notes": ["The conduction bands are as low at the zone-boundary point k = (0.5, 0.5, −0.5), to within 0.01 eV.", "Spin–orbit coupling doesn't change the gap in r²SCAN on this structure, and so is taken not to change HSE06's.", "The remaining notes are on the crystal's structure and ground state.", "Its volume ends 5% smaller than in the measured structure from which it began. The calculation leaves out thermal and zero-point expansion."]}, "run_times": {"this_property": ["HSE06 single point with band energies (66 atoms, 20 k-points, bands at 5 k-points): 56 s on 32 vCPUs (Intel Xeon).", "r²SCAN single point, 2 runs (66 atoms): 11 s (20 k-points) and 14 s (60 k-points) on 16 vCPUs (Intel Xeon).", "r²SCAN single point with band energies, 2 runs (66 atoms, 20 k-points): 17 s (bands at 29 k-points) and 31 s (bands at 65 k-points) on 16 vCPUs (Intel Xeon).", "r²SCAN+SOC single point with band energies (66 atoms, 20 k-points, with a search for the band edges over many further k-points): 37 s on 16 vCPUs (Intel Xeon).", "Together these used 59 vCPU-minutes.", "Of these, the runs added for a study of the band edges with spin–orbit coupling (methods run: r²SCAN, r²SCAN+SOC) used 29 vCPU-minutes.", "A calculation may also rest on runs that weren't added for it."]}}